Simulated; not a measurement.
{"formula": "BaMg(CO3)2", "space_group": "R-3c", "property": "point defect", "of": {"defect": "interstitial Mg"}, "method": {"name": "HSE06 supercell at one k-point, with the atoms held where r²SCAN left them after a search in PBEsol, and corrected for its size", "program": "VASP 6.6.1, with our DFT code for the band gap and the permittivities, and pydefect 0.10.1 for the correction"}, "notes": ["Charges from +2 to 0 were calculated, in a supercell of 80 atoms whose images lie 10.0 Å apart. There, at one mean-value k-point, away from Γ, VASP relaxed seven defect structures with PBEsol, and then, with r²SCAN, the best at each charge that the defect held. A relaxation stops, often at its first step in the second functional, once it is predicted to gain under 4 meV more in the first or 8 meV in the second, and that gain is counted. One that runs out of steps may have up to 50 meV left. The size correction (after Kumagai and Oba) uses a static permittivity of 8.6 to 13.8 by axis.", "Only its likeliest places were calculated, so a lower one may have been missed. Only the nearest neighbours are listed, so longer bonds may be left out.", "The remaining notes are on the crystal's structure and ground state.", "The gap in r²SCAN is typically 20 to 30% too narrow, by our tests."], "caution": "Some of these results are doubtful; see the notes after them.", "values": {"host_band_gap_eV": 6.28, "stable_charges": [2, 1, 0], "further_charges_may_be_stable": true, "transition_levels": [{"charges": "+2/+1", "above_valence_band_eV": 3.88, "below_conduction_band_eV": 2.4}, {"charges": "+1/0", "above_valence_band_eV": 4.03, "below_conduction_band_eV": 2.25}]}, "structure": {"cell": {"a": 5.025, "c": 33.491}, "sites": [["Ba", "6a", 0, 0, 0.25], ["Mg", "6b", 0, 0, 0], ["C", "12c", 0, 0, 0.1306], ["O", "36f", 0.0418, 0.482, 0.2962]], "relaxed_in": "r²SCAN", "starting_structure": "a calculated one from the Materials Project"}, "ground_state": {"method": "r²SCAN", "program": "our DFT code", "energy_above_hull_meV_per_atom": 1, "magnetic_order": "none"}, "notes_on_the_results": {"notes": ["VASP then ran HSE06 on three of the defect's structures and on the perfect cell, with the atoms held. Those are the states that were stable in r²SCAN or might become so, and the hybrid hasn't tested any other charge. The valence-band top is the perfect cell's highest level, moved by r²SCAN's step from its k-point to the true top, and the gap of 6.3 eV is HSE06's by our DFT code.", "As the Fermi level rises through the gap, the defect's charge goes from +2 to +1, then 0. (+2/+1) lies 3.88 eV above the valence-band top and 2.40 eV below the conduction-band bottom. (+1/0) lies 4.03 eV above the valence-band top and 2.25 eV below the conduction-band bottom. No negative state was found to be stable in the gap.", "Counting from the valence-band top, the study from r²SCAN's energies, in the same gap, has (+2/+1) at 3.68 eV; (+1/0) at 3.94 eV.", "At a charge of +2, it has 6 O at 2.04 to 2.23 Å and 1 C at 2.18 Å, and 2 O atoms have moved 0.6 to 0.8 Å off their sites. At a charge of +1, with one unpaired electron and 61% of the atoms' spin on one C, it has 6 O at 2.00 to 2.15 Å and 1 C at 2.17 Å. At a charge of 0, it has 6 O at 2.04 to 2.08 Å and 1 C at 2.25 Å.", "No run was made at a negative charge, since the search stops where PBEsol shows no level of the defect's own for more electrons, so such a state isn't ruled out.", "The charge +1 is stable by only 0.08 eV, which is within this method's error, so it may not be stable at all. HSE06 often makes so wide a gap too narrow, by a few tenths of an eV or, in the widest, by over 2 eV, so levels may lie further from one edge or both than is given, and one just inside the true gap may be missed."], "on_the_method": {"known_error": "This sort of defect wasn't checked systematically, but donors' levels deeper than 0.1 eV were 0.3 eV from measured ones on average, and anion vacancies' 0.5 eV."}}, "run_times": {"this_property": ["Our DFT code, r²SCAN single point (20 atoms, 49 k-points): 8 s on 4 vCPUs (AMD EPYC).", "Our DFT code, HSE06 single point (20 atoms, 25 k-points): 23 s on 16 vCPUs (AMD EPYC).", "Our DFT code, r²SCAN single point with band energies (20 atoms, 100 k-points, bands at 4 k-points): 11 s on 4 vCPUs (AMD EPYC).", "Our DFT code, r²SCAN DFPT Γ-point phonons, permittivity and Born charges with their ground state (20 atoms, 49 k-points, further k-points of its own for the field's response): 29 s on 16 vCPUs (AMD EPYC).", "pydefect, finite-size charge corrections, 9 runs: 2 to 4 s each on 4 vCPUs, summing to 23 s.", "Its runs, timed or not, include those on the perfect crystal, and the semilocal search for the defect's structures."]}}